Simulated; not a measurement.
{"material": "Mo in Ru", "family": "solutes and basal stacking faults in ruthenium and titanium", "design": {"metal": "Ru", "solute": "Mo"}, "subject": "A solute's effect on the basal stacking fault I₂ of an hcp metal", "method": "The DFT code: r²SCAN with PAW at 420 eV and Gaussian smearing of 0.2 eV, extrapolated to none. Periodic stacks of six basal layers of four atoms, with and without the intrinsic fault I₂, have their atoms relaxed in a fixed cell, on a mesh of 17×17×6 k-points in Ru and 15×15×6 in Ti. A solute's volume comes from the stress in a crystal of 96 atoms, which the learned potential PET-OMat (for Ru) or PET-MAD (for Ti) relaxes first. V, Cr, Mn, Fe and Co are given a starting spin. If that potential finds that a rattle lowers any stack with the solute, all four start from its rattled minima, on a coarser mesh.", "check_against_measurements": {"summary": "No measured slope was found for any hcp metal, so the checks are on others. Five solutes' slopes in Cu and Ag were off by 60% of their size, and the ratio between two pure fcc metals' faults by about 30%. A sixth slope, of Mg in Al (Kritzinger 1967), whose measured change is within its own error, was missed by 36 mJ/m² for each at.%. The one hcp metal with a measured fault, Co, came out with the wrong sign (−75 mJ/m², against 27, Korner 1983), and so isn't offered.", "properties": {"slope of the stacking-fault energy": {"bar": "unchecked", "least_change_taken_as_resolved": "20 mJ/m² per at.%"}}}, "limits": "All is at 0 K. The solute takes the place of a metal atom and lies at random, so it doesn't gather at the fault, and whether it would dissolve or precipitate isn't tested. Each solute has six images of itself two bond lengths away in its layer, with their spins parallel, and the slope is that between 0 and 4.2 at.%. A solute with spin starts from one state in each cell, and no lower one is sought.", "values": [{"property": "volume that one dissolved atom adds", "value": 1.902, "unit": "Å³"}, {"property": "stacking-fault energy of the pure metal", "value": 702.062, "unit": "mJ/m²"}, {"property": "slope of the stacking-fault energy", "value": -4.945, "unit": "mJ/m² per at.%"}], "report": "Ru is hcp here, with a = 2.704 Å, c = 4.262 Å and a bulk modulus of 339 GPa.\nIn the grain, Mo (in place of one Ru, 12 neighbours at 2.65–2.72 Å and the next at 3.78) changes the volume by +1.90 Å³, or +14% of one Ru atom's. The learned potential PET-OMat relaxed that cell, and r²SCAN's forces on it were too small to ask for a further step.\nAt 0 K, the intrinsic stacking fault of pure Ru costs 702.1 mJ/m². With Mo as a quarter of the first, second or third layer from the fault, it costs 646.9, 694.5 or 703.0. Their mean, 681.5, stands for a random solution of 4.2 at.%, at that solution's own volume, so each at.% changes the fault's energy by -4.94 mJ/m².", "cells": [{"cell": "clean grain", "k_mesh": [5, 5, 5], "energy_eV": -565507.420461315, "stress_GPa": [[-0.1759, 0.0, -0.0], [0.0, -0.1759, -0.0], [-0.0, -0.0, -0.1115]], "total_site_moment_bohr_magnetons": 0.0, "start_made_by": "the ideal lattice", "start_angstrom": {"symbols": ["Ru", "Ru", "Ru", "Ru", "Ru", "Ru", "Ru", "Ru", "Ru", "Ru", "Ru", "Ru", "Ru", "Ru", "Ru", "Ru", "Ru", "Ru", "Ru", "Ru", "Ru", "Ru", "Ru", "Ru", "Ru", "Ru", "Ru", "Ru", "Ru", "Ru", "Ru", "Ru", "Ru", "Ru", "Ru", "Ru", "Ru", "Ru", "Ru", "Ru", "Ru", "Ru", "Ru", "Ru", "Ru", "Ru", "Ru", "Ru", "Ru", "Ru", "Ru", "Ru", "Ru", "Ru", "Ru", "Ru", "Ru", "Ru", "Ru", "Ru", "Ru", "Ru", "Ru", "Ru", "Ru", "Ru", "Ru", "Ru", "Ru", "Ru", "Ru", "Ru", "Ru", "Ru", "Ru", "Ru", "Ru", "Ru", "Ru", "Ru", "Ru", "Ru", "Ru", "Ru", "Ru", "Ru", "Ru", "Ru", "Ru", "Ru", "Ru", "Ru", "Ru", "Ru", "Ru", "Ru"], "cell": [[10.8148, 0.0, 0.0], [-5.4074, 9.365892, 0.0], [0.0, 0.0, 12.7848]], "positions": [[0.0, 0.0, 0.0], [0.0, 1.560982, 2.1308], [0.0, 0.0, 4.2616], [0.0, 1.560982, 6.3924], [0.0, 0.0, 8.5232], [0.0, 1.560982, 10.654], [-1.35185, 2.341473, 0.0], [-1.35185, 3.902455, 2.1308], [-1.35185, 2.341473, 4.2616], [-1.35185, 3.902455, 6.3924], [-1.35185, 2.341473, 8.5232], [-1.35185, 3.902455, 10.654], [-2.7037, 4.682946, 0.0], [-2.7037, 6.243928, 2.1308], [-2.7037, 4.682946, 4.2616], [-2.7037, 6.243928, 6.3924], [-2.7037, 4.682946, 8.5232], [-2.7037, 6.243928, 10.654], [-4.05555, 7.024419, 0.0], [-4.05555, 8.585401, 2.1308], [-4.05555, 7.024419, 4.2616], [-4.05555, 8.585401, 6.3924], [-4.05555, 7.024419, 8.5232], [-4.05555, 8.585401, 10.654], [2.7037, 0.0, 0.0], [2.7037, 1.560982, 2.1308], [2.7037, 0.0, 4.2616], [2.7037, 1.560982, 6.3924], [2.7037, 0.0, 8.5232], [2.7037, 1.560982, 10.654], [1.35185, 2.341473, 0.0], [1.35185, 3.902455, 2.1308], [1.35185, 2.341473, 4.2616], [1.35185, 3.902455, 6.3924], [1.35185, 2.341473, 8.5232], [1.35185, 3.902455, 10.654], [0.0, 4.682946, 0.0], [0.0, 6.243928, 2.1308], [0.0, 4.682946, 4.2616], [0.0, 6.243928, 6.3924], [0.0, 4.682946, 8.5232], [0.0, 6.243928, 10.654], [-1.35185, 7.024419, 0.0], [-1.35185, 8.585401, 2.1308], [-1.35185, 7.024419, 4.2616], [-1.35185, 8.585401, 6.3924], [-1.35185, 7.024419, 8.5232], [-1.35185, 8.585401, 10.654], [5.4074, 0.0, 0.0], [5.4074, 1.560982, 2.1308], [5.4074, 0.0, 4.2616], [5.4074, 1.560982, 6.3924], [5.4074, 0.0, 8.5232], [5.4074, 1.560982, 10.654], [4.05555, 2.341473, 0.0], [4.05555, 3.902455, 2.1308], [4.05555, 2.341473, 4.2616], [4.05555, 3.902455, 6.3924], [4.05555, 2.341473, 8.5232], [4.05555, 3.902455, 10.654], [2.7037, 4.682946, 0.0], [2.7037, 6.243928, 2.1308], [2.7037, 4.682946, 4.2616], [2.7037, 6.243928, 6.3924], [2.7037, 4.682946, 8.5232], [2.7037, 6.243928, 10.654], [1.35185, 7.024419, 0.0], [1.35185, 8.585401, 2.1308], [1.35185, 7.024419, 4.2616], [1.35185, 8.585401, 6.3924], [1.35185, 7.024419, 8.5232], [1.35185, 8.585401, 10.654], [8.1111, 0.0, 0.0], [8.1111, 1.560982, 2.1308], [8.1111, 0.0, 4.2616], [8.1111, 1.560982, 6.3924], [8.1111, 0.0, 8.5232], [8.1111, 1.560982, 10.654], [6.75925, 2.341473, 0.0], [6.75925, 3.902455, 2.1308], [6.75925, 2.341473, 4.2616], [6.75925, 3.902455, 6.3924], [6.75925, 2.341473, 8.5232], [6.75925, 3.902455, 10.654], [5.4074, 4.682946, 0.0], [5.4074, 6.243928, 2.1308], [5.4074, 4.682946, 4.2616], [5.4074, 6.243928, 6.3924], [5.4074, 4.682946, 8.5232], [5.4074, 6.243928, 10.654], [4.05555, 7.024419, 0.0], [4.05555, 8.585401, 2.1308], [4.05555, 7.024419, 4.2616], [4.05555, 8.585401, 6.3924], [4.05555, 7.024419, 8.5232], [4.05555, 8.585401, 10.654]]}, "relaxed_by_dft_angstrom": {"symbols": ["Ru", "Ru", "Ru", "Ru", "Ru", "Ru", "Ru", "Ru", "Ru", "Ru", "Ru", "Ru", "Ru", "Ru", "Ru", "Ru", "Ru", "Ru", "Ru", "Ru", "Ru", "Ru", "Ru", "Ru", "Ru", "Ru", "Ru", "Ru", "Ru", "Ru", "Ru", "Ru", "Ru", "Ru", "Ru", "Ru", "Ru", "Ru", "Ru", "Ru", "Ru", "Ru", "Ru", "Ru", "Ru", "Ru", "Ru", "Ru", "Ru", "Ru", "Ru", "Ru", "Ru", "Ru", "Ru", "Ru", "Ru", "Ru", "Ru", "Ru", "Ru", "Ru", "Ru", "Ru", "Ru", "Ru", "Ru", "Ru", "Ru", "Ru", "Ru", "Ru", "Ru", "Ru", "Ru", "Ru", "Ru", "Ru", "Ru", "Ru", "Ru", "Ru", "Ru", "Ru", "Ru", "Ru", "Ru", "Ru", "Ru", "Ru", "Ru", "Ru", "Ru", "Ru", "Ru", "Ru"], "cell": [[10.8148, 0.0, 0.0], [-5.4074, 9.365892, 0.0], [0.0, 0.0, 12.7848]], "positions": [[-0.0, -0.0, -0.0], [0.0, 1.560982, 2.1308], [-0.0, -0.0, 4.2616], [0.0, 1.560982, 6.3924], [-0.0, -0.0, 8.5232], [0.0, 1.560982, 10.654], [-1.35185, 2.341473, -0.0], [-1.35185, 3.902455, 2.1308], [-1.35185, 2.341473, 4.2616], [-1.35185, 3.902455, 6.3924], [-1.35185, 2.341473, 8.5232], [-1.35185, 3.902455, 10.654], [-2.7037, 4.682946, -0.0], [-2.7037, 6.243928, 2.1308], [-2.7037, 4.682946, 4.2616], [-2.7037, 6.243928, 6.3924], [-2.7037, 4.682946, 8.5232], [-2.7037, 6.243928, 10.654], [-4.05555, 7.024419, -0.0], [-4.05555, 8.585401, 2.1308], [-4.05555, 7.024419, 4.2616], [-4.05555, 8.585401, 6.3924], [-4.05555, 7.024419, 8.5232], [-4.05555, 8.585401, 10.654], [2.7037, -0.0, -0.0], [2.7037, 1.560982, 2.1308], [2.7037, -0.0, 4.2616], [2.7037, 1.560982, 6.3924], [2.7037, -0.0, 8.5232], [2.7037, 1.560982, 10.654], [1.35185, 2.341473, -0.0], [1.35185, 3.902455, 2.1308], [1.35185, 2.341473, 4.2616], [1.35185, 3.902455, 6.3924], [1.35185, 2.341473, 8.5232], [1.35185, 3.902455, 10.654], [-0.0, 4.682946, -0.0], [0.0, 6.243928, 2.1308], [-0.0, 4.682946, 4.2616], [0.0, 6.243928, 6.3924], [-0.0, 4.682946, 8.5232], [0.0, 6.243928, 10.654], [-1.35185, 7.024419, -0.0], [-1.35185, 8.585401, 2.1308], [-1.35185, 7.024419, 4.2616], [-1.35185, 8.585401, 6.3924], [-1.35185, 7.024419, 8.5232], [-1.35185, 8.585401, 10.654], [5.4074, -0.0, -0.0], [5.4074, 1.560982, 2.1308], [5.4074, -0.0, 4.2616], [5.4074, 1.560982, 6.3924], [5.4074, -0.0, 8.5232], [5.4074, 1.560982, 10.654], [4.05555, 2.341473, -0.0], [4.05555, 3.902455, 2.1308], [4.05555, 2.341473, 4.2616], [4.05555, 3.902455, 6.3924], [4.05555, 2.341473, 8.5232], [4.05555, 3.902455, 10.654], [2.7037, 4.682946, -0.0], [2.7037, 6.243928, 2.1308], [2.7037, 4.682946, 4.2616], [2.7037, 6.243928, 6.3924], [2.7037, 4.682946, 8.5232], [2.7037, 6.243928, 10.654], [1.35185, 7.024419, -0.0], [1.35185, 8.585401, 2.1308], [1.35185, 7.024419, 4.2616], [1.35185, 8.585401, 6.3924], [1.35185, 7.024419, 8.5232], [1.35185, 8.585401, 10.654], [8.1111, -0.0, -0.0], [8.1111, 1.560982, 2.1308], [8.1111, -0.0, 4.2616], [8.1111, 1.560982, 6.3924], [8.1111, -0.0, 8.5232], [8.1111, 1.560982, 10.654], [6.75925, 2.341473, -0.0], [6.75925, 3.902455, 2.1308], [6.75925, 2.341473, 4.2616], [6.75925, 3.902455, 6.3924], [6.75925, 2.341473, 8.5232], [6.75925, 3.902455, 10.654], [5.4074, 4.682946, -0.0], [5.4074, 6.243928, 2.1308], [5.4074, 4.682946, 4.2616], [5.4074, 6.243928, 6.3924], [5.4074, 4.682946, 8.5232], [5.4074, 6.243928, 10.654], [4.05555, 7.024419, -0.0], [4.05555, 8.585401, 2.1308], [4.05555, 7.024419, 4.2616], [4.05555, 8.585401, 6.3924], [4.05555, 7.024419, 8.5232], [4.05555, 8.585401, 10.654]]}}, {"cell": "grain with one Mo", "site": "in place of one Ru, 12 neighbours at 2.65–2.72 Å and the next at 3.78", "energy_from_the_grain_eV": 0.0, "k_mesh": [5, 5, 5], "energy_eV": -564584.5685891006, "stress_GPa": [[-0.6511, -0.0, -0.0], [-0.0, -0.6511, -0.0], [-0.0, -0.0, -0.6543]], "total_site_moment_bohr_magnetons": 0.0, "start_made_by": "relaxation in the learned potential PET-OMat", "start_angstrom": {"symbols": ["Mo", "Ru", "Ru", "Ru", "Ru", "Ru", "Ru", "Ru", "Ru", "Ru", "Ru", "Ru", "Ru", "Ru", "Ru", "Ru", "Ru", "Ru", "Ru", "Ru", "Ru", "Ru", "Ru", "Ru", "Ru", "Ru", "Ru", "Ru", "Ru", "Ru", "Ru", "Ru", "Ru", "Ru", "Ru", "Ru", "Ru", "Ru", "Ru", "Ru", "Ru", "Ru", "Ru", "Ru", "Ru", "Ru", "Ru", "Ru", "Ru", "Ru", "Ru", "Ru", "Ru", "Ru", "Ru", "Ru", "Ru", "Ru", "Ru", "Ru", "Ru", "Ru", "Ru", "Ru", "Ru", "Ru", "Ru", "Ru", "Ru", "Ru", "Ru", "Ru", "Ru", "Ru", "Ru", "Ru", "Ru", "Ru", "Ru", "Ru", "Ru", "Ru", "Ru", "Ru", "Ru", "Ru", "Ru", "Ru", "Ru", "Ru", "Ru", "Ru", "Ru", "Ru", "Ru", "Ru"], "cell": [[10.8148, 0.0, 0.0], [-5.4074, 9.365892, 0.0], [0.0, 0.0, 12.7848]], "positions": [[0.000944, 0.003896, 0.004883], [0.000944, 1.572869, 2.141516], [0.000944, 0.003896, 4.258451], [0.000944, 1.561912, 6.397283], [0.000944, 0.003896, 8.536115], [0.000944, 1.572869, 10.65305], [-1.363472, 2.353255, 0.004883], [-1.351079, 3.906277, 2.138909], [-1.354509, 2.346002, 4.273536], [-1.351294, 3.908186, 6.397283], [-1.354509, 2.346002, 8.52103], [-1.351079, 3.906277, 10.655658], [-2.70076, 4.687995, 0.004883], [-2.702907, 6.247711, 2.138909], [-2.703117, 4.686634, 4.266464], [-2.701361, 6.246571, 6.397283], [-2.703117, 4.686634, 8.528102], [-2.702907, 6.247711, 10.655658], [-4.054059, 7.01349, 0.004883], [-4.047686, 8.585302, 2.141516], [-4.05586, 7.024879, 4.273536], [-4.057175, 8.590781, 6.397283], [-4.05586, 7.024879, 8.52103], [-4.047686, 8.585302, 10.65305], [2.717757, 0.010836, 0.004883], [2.70257, 1.563681, 2.136322], [2.706993, 0.006701, 4.273536], [2.70509, 1.565136, 6.397283], [2.706993, 0.006701, 8.52103], [2.70257, 1.563681, 10.658244], [1.36536, 2.353255, 0.004883], [1.352968, 3.906277, 2.138909], [1.356397, 2.346002, 4.273536], [1.353182, 3.908186, 6.397283], [1.356397, 2.346002, 8.52103], [1.352968, 3.906277, 10.655658], [0.000944, 4.684034, 0.004883], [0.000944, 6.247824, 2.134667], [0.000944, 4.687409, 4.267758], [0.000944, 6.247824, 6.397283], [0.000944, 4.687409, 8.526808], [0.000944, 6.247824, 10.659899], [-1.353338, 7.029719, 0.004883], [-1.350884, 8.589485, 2.138909], [-1.350415, 7.028032, 4.267758], [-1.349123, 8.588716, 6.397283], [-1.350415, 7.028032, 8.526808], [-1.350884, 8.589485, 10.655658], [5.408344, 0.001592, 0.004883], [5.408344, 1.564585, 2.135048], [5.408344, 0.004313, 4.266464], [5.408344, 1.565537, 6.397283], [5.408344, 0.004313, 8.528102], [5.408344, 1.564585, 10.659519], [4.05493, 2.344466, 0.004883], [4.05624, 3.906498, 2.135048], [4.056576, 2.345417, 4.265784], [4.057065, 3.906022, 6.397283], [4.056576, 2.345417, 8.528782], [4.05624, 3.906498, 10.659519], [2.702648, 4.687995, 0.004883], [2.704796, 6.247711, 2.138909], [2.705005, 4.686634, 4.266464], [2.703249, 6.246571, 6.397283], [2.705005, 4.686634, 8.528102], [2.704796, 6.247711, 10.655658], [1.355226, 7.029719, 0.004883], [1.352772, 8.589485, 2.138909], [1.352304, 7.028032, 4.267758], [1.351011, 8.588716, 6.397283], [1.352304, 7.028032, 8.526808], [1.352772, 8.589485, 10.655658], [8.098932, 0.010836, 0.004883], [8.114118, 1.563681, 2.136322], [8.109695, 0.006701, 4.273536], [8.111599, 1.565136, 6.397283], [8.109695, 0.006701, 8.52103], [8.114118, 1.563681, 10.658244], [6.761758, 2.344466, 0.004883], [6.760448, 3.906498, 2.135048], [6.760112, 2.345417, 4.265784], [6.759624, 3.906022, 6.397283], [6.760112, 2.345417, 8.528782], [6.760448, 3.906498, 10.659519], [5.408344, 4.688648, 0.004883], [5.408344, 6.250219, 2.136322], [5.408344, 4.686747, 4.265784], [5.408344, 6.24731, 6.397283], [5.408344, 4.686747, 8.528782], [5.408344, 6.250219, 10.658244], [4.055948, 7.01349, 0.004883], [4.049574, 8.585302, 2.141516], [4.057748, 7.024879, 4.273536], [4.059063, 8.590781, 6.397283], [4.057748, 7.024879, 8.52103], [4.049574, 8.585302, 10.65305]]}, "relaxed_by_dft_angstrom": {"symbols": ["Mo", "Ru", "Ru", "Ru", "Ru", "Ru", "Ru", "Ru", "Ru", "Ru", "Ru", "Ru", "Ru", "Ru", "Ru", "Ru", "Ru", "Ru", "Ru", "Ru", "Ru", "Ru", "Ru", "Ru", "Ru", "Ru", "Ru", "Ru", "Ru", "Ru", "Ru", "Ru", "Ru", "Ru", "Ru", "Ru", "Ru", "Ru", "Ru", "Ru", "Ru", "Ru", "Ru", "Ru", "Ru", "Ru", "Ru", "Ru", "Ru", "Ru", "Ru", "Ru", "Ru", "Ru", "Ru", "Ru", "Ru", "Ru", "Ru", "Ru", "Ru", "Ru", "Ru", "Ru", "Ru", "Ru", "Ru", "Ru", "Ru", "Ru", "Ru", "Ru", "Ru", "Ru", "Ru", "Ru", "Ru", "Ru", "Ru", "Ru", "Ru", "Ru", "Ru", "Ru", "Ru", "Ru", "Ru", "Ru", "Ru", "Ru", "Ru", "Ru", "Ru", "Ru", "Ru", "Ru"], "cell": [[10.8148, 0.0, 0.0], [-5.4074, 9.365892, 0.0], [0.0, 0.0, 12.7848]], "positions": [[0.000944, 0.003896, 0.004883], [0.000944, 1.572869, 2.141516], [0.000944, 0.003896, 4.258451], [0.000944, 1.561912, 6.397283], [0.000944, 0.003896, 8.536115], [0.000944, 1.572869, 10.65305], [-1.363472, 2.353255, 0.004883], [-1.35108, 3.906277, 2.138909], [-1.354509, 2.346002, 4.273536], [-1.351294, 3.908186, 6.397283], [-1.354509, 2.346002, 8.52103], [-1.35108, 3.906277, 10.655658], [-2.70076, 4.687995, 0.004883], [-2.702907, 6.247711, 2.138909], [-2.703117, 4.686634, 4.266464], [-2.701361, 6.246571, 6.397283], [-2.703117, 4.686634, 8.528102], [-2.702907, 6.247711, 10.655658], [-4.05406, 7.01349, 0.004883], [-4.047686, 8.585302, 2.141516], [-4.05586, 7.024879, 4.273536], [-4.057175, 8.590781, 6.397283], [-4.05586, 7.024879, 8.52103], [-4.047686, 8.585302, 10.65305], [2.717756, 0.010836, 0.004883], [2.70257, 1.563681, 2.136322], [2.706993, 0.006701, 4.273536], [2.70509, 1.565136, 6.397283], [2.706993, 0.006701, 8.52103], [2.70257, 1.563681, 10.658244], [1.36536, 2.353255, 0.004883], [1.352968, 3.906277, 2.138909], [1.356397, 2.346002, 4.273536], [1.353182, 3.908186, 6.397283], [1.356397, 2.346002, 8.52103], [1.352968, 3.906277, 10.655658], [0.000944, 4.684034, 0.004883], [0.000944, 6.247824, 2.134667], [0.000944, 4.687409, 4.267758], [0.000944, 6.247824, 6.397283], [0.000944, 4.687409, 8.526808], [0.000944, 6.247824, 10.659899], [-1.353338, 7.029719, 0.004883], [-1.350884, 8.589485, 2.138909], [-1.350415, 7.028032, 4.267758], [-1.349123, 8.588716, 6.397283], [-1.350415, 7.028032, 8.526808], [-1.350884, 8.589485, 10.655658], [5.408344, 0.001592, 0.004883], [5.408344, 1.564585, 2.135048], [5.408344, 0.004313, 4.266464], [5.408344, 1.565537, 6.397283], [5.408344, 0.004313, 8.528102], [5.408344, 1.564585, 10.659519], [4.05493, 2.344466, 0.004883], [4.05624, 3.906498, 2.135048], [4.056576, 2.345417, 4.265784], [4.057065, 3.906022, 6.397283], [4.056576, 2.345417, 8.528782], [4.05624, 3.906498, 10.659519], [2.702648, 4.687995, 0.004883], [2.704795, 6.247711, 2.138909], [2.705005, 4.686634, 4.266464], [2.703249, 6.246571, 6.397283], [2.705005, 4.686634, 8.528102], [2.704795, 6.247711, 10.655658], [1.355226, 7.029719, 0.004883], [1.352772, 8.589485, 2.138909], [1.352303, 7.028032, 4.267758], [1.351011, 8.588716, 6.397283], [1.352303, 7.028032, 8.526808], [1.352772, 8.589485, 10.655658], [8.098932, 0.010836, 0.004883], [8.114118, 1.563681, 2.136322], [8.109695, 0.006701, 4.273536], [8.111598, 1.565136, 6.397283], [8.109695, 0.006701, 8.52103], [8.114118, 1.563681, 10.658244], [6.761758, 2.344466, 0.004883], [6.760448, 3.906498, 2.135048], [6.760112, 2.345417, 4.265784], [6.759624, 3.906022, 6.397283], [6.760112, 2.345417, 8.528782], [6.760448, 3.906498, 10.659519], [5.408344, 4.688648, 0.004883], [5.408344, 6.250219, 2.136322], [5.408344, 4.686747, 4.265784], [5.408344, 6.24731, 6.397283], [5.408344, 4.686747, 8.528782], [5.408344, 6.250219, 10.658244], [4.055948, 7.01349, 0.004883], [4.049574, 8.585302, 2.141516], [4.057748, 7.024879, 4.273536], [4.059063, 8.590781, 6.397283], [4.057748, 7.024879, 8.52103], [4.049574, 8.585302, 10.65305]]}}, {"cell": "close-packed stack, pure, with no fault", "k_mesh": [17, 17, 6], "energy_eV": -141376.86864928063, "stress_GPa": [[-0.0061, -0.0, -0.0], [-0.0, -0.0061, 0.0], [-0.0, 0.0, -0.0593]], "total_site_moment_bohr_magnetons": 0.0, "start_made_by": "the ideal lattice", "start_angstrom": {"symbols": ["Ru", "Ru", "Ru", "Ru", "Ru", "Ru", "Ru", "Ru", "Ru", "Ru", "Ru", "Ru", "Ru", "Ru", "Ru", "Ru", "Ru", "Ru", "Ru", "Ru", "Ru", "Ru", "Ru", "Ru"], "cell": [[5.408, 0.0, 0.0], [2.704, 4.683465, 0.0], [0.0, 0.0, 12.786]], "positions": [[0.0, 0.0, 0.0], [6.76, 3.902888, 2.131], [1.352, 2.341733, 0.0], [5.408, 1.561155, 2.131], [2.704, 0.0, 0.0], [4.056, 3.902888, 2.131], [4.056, 2.341733, 0.0], [2.704, 1.561155, 2.131], [0.0, 0.0, 4.262], [6.76, 3.902888, 6.393], [1.352, 2.341733, 4.262], [5.408, 1.561155, 6.393], [2.704, 0.0, 4.262], [4.056, 3.902888, 6.393], [4.056, 2.341733, 4.262], [2.704, 1.561155, 6.393], [0.0, 0.0, 8.524], [6.76, 3.902888, 10.655], [1.352, 2.341733, 8.524], [5.408, 1.561155, 10.655], [2.704, 0.0, 8.524], [4.056, 3.902888, 10.655], [4.056, 2.341733, 8.524], [2.704, 1.561155, 10.655]]}, "relaxed_by_dft_angstrom": {"symbols": ["Ru", "Ru", "Ru", "Ru", "Ru", "Ru", "Ru", "Ru", "Ru", "Ru", "Ru", "Ru", "Ru", "Ru", "Ru", "Ru", "Ru", "Ru", "Ru", "Ru", "Ru", "Ru", "Ru", "Ru"], "cell": [[5.408, 0.0, 0.0], [2.704, 4.683465, 0.0], [0.0, 0.0, 12.786]], "positions": [[-0.0, 0.0, -0.0], [6.76, 3.902888, 2.131], [1.352, 2.341733, -0.0], [5.408, 1.561155, 2.131], [2.704, 0.0, -0.0], [4.056, 3.902888, 2.131], [4.056, 2.341733, -0.0], [2.704, 1.561155, 2.131], [-0.0, 0.0, 4.262], [6.76, 3.902888, 6.393], [1.352, 2.341733, 4.262], [5.408, 1.561155, 6.393], [2.704, 0.0, 4.262], [4.056, 3.902888, 6.393], [4.056, 2.341733, 4.262], [2.704, 1.561155, 6.393], [-0.0, 0.0, 8.524], [6.76, 3.902888, 10.655], [1.352, 2.341733, 8.524], [5.408, 1.561155, 10.655], [2.704, 0.0, 8.524], [4.056, 3.902888, 10.655], [4.056, 2.341733, 8.524], [2.704, 1.561155, 10.655]]}}, {"cell": "close-packed stack, pure, with a fault", "k_mesh": [17, 17, 6], "energy_eV": -141375.7587891387, "stress_GPa": [[0.8181, -0.0008, 0.0001], [-0.0008, 0.8171, -0.0001], [0.0001, -0.0001, -4.6224]], "total_site_moment_bohr_magnetons": 0.0, "start_made_by": "the ideal lattice", "start_angstrom": {"symbols": ["Ru", "Ru", "Ru", "Ru", "Ru", "Ru", "Ru", "Ru", "Ru", "Ru", "Ru", "Ru", "Ru", "Ru", "Ru", "Ru", "Ru", "Ru", "Ru", "Ru", "Ru", "Ru", "Ru", "Ru"], "cell": [[5.408, 0.0, 0.0], [2.704, 4.683465, 0.0], [-1.352, 0.780578, 12.786]], "positions": [[0.0, 0.0, 0.0], [6.76, 3.902888, 2.131], [1.352, 2.341733, 0.0], [5.408, 1.561155, 2.131], [2.704, 0.0, 0.0], [4.056, 3.902888, 2.131], [4.056, 2.341733, 0.0], [2.704, 1.561155, 2.131], [2.704, 4.683465, 4.262], [1.352, 3.902888, 6.393], [1.352, 2.341733, 4.262], [0.0, 1.561155, 6.393], [5.408, 4.683465, 4.262], [4.056, 3.902888, 6.393], [4.056, 2.341733, 4.262], [2.704, 1.561155, 6.393], [2.704, 4.683465, 8.524], [1.352, 3.902888, 10.655], [1.352, 2.341733, 8.524], [0.0, 1.561155, 10.655], [5.408, 4.683465, 8.524], [4.056, 3.902888, 10.655], [4.056, 2.341733, 8.524], [2.704, 1.561155, 10.655]]}, "relaxed_by_dft_angstrom": {"symbols": ["Ru", "Ru", "Ru", "Ru", "Ru", "Ru", "Ru", "Ru", "Ru", "Ru", "Ru", "Ru", "Ru", "Ru", "Ru", "Ru", "Ru", "Ru", "Ru", "Ru", "Ru", "Ru", "Ru", "Ru"], "cell": [[5.408, 0.0, 0.0], [2.704, 4.683465, 0.0], [-1.352, 0.780578, 12.786]], "positions": [[3.4e-05, -2e-05, 0.042559], [6.760016, 3.902878, 2.158645], [1.352034, 2.341713, 0.042559], [5.408016, 1.561146, 2.158645], [2.704034, -2e-05, 0.042559], [4.056016, 3.902878, 2.158645], [4.056034, 2.341713, 0.042559], [2.704016, 1.561146, 2.158645], [2.704011, 4.683459, 4.260442], [1.351989, 3.902894, 6.394558], [1.352011, 2.341726, 4.260442], [-1.1e-05, 1.561162, 6.394558], [5.408011, 4.683459, 4.260442], [4.055989, 3.902894, 6.394558], [4.056011, 2.341726, 4.260442], [2.703989, 1.561162, 6.394558], [2.703984, 4.683475, 8.496355], [1.351966, 3.902908, 10.612441], [1.351984, 2.341742, 8.496355], [-3.4e-05, 1.561175, 10.612441], [5.407984, 4.683475, 8.496355], [4.055966, 3.902908, 10.612441], [4.055984, 2.341742, 8.496355], [2.703966, 1.561175, 10.612441]]}}, {"cell": "close-packed stack, one Mo, with no fault", "k_mesh": [17, 17, 6], "energy_eV": -140454.04975492906, "stress_GPa": [[-0.0026, 0.0, 0.0], [0.0, -0.0026, 0.0], [0.0, 0.0, -0.3552]], "total_site_moment_bohr_magnetons": 0.0, "start_made_by": "the ideal lattice", "start_angstrom": {"symbols": ["Mo", "Ru", "Ru", "Ru", "Ru", "Ru", "Ru", "Ru", "Ru", "Ru", "Ru", "Ru", "Ru", "Ru", "Ru", "Ru", "Ru", "Ru", "Ru", "Ru", "Ru", "Ru", "Ru", "Ru"], "cell": [[5.418, 0.0, 0.0], [2.709, 4.692126, 0.0], [0.0, 0.0, 12.81]], "positions": [[0.0, 0.0, 0.0], [6.7725, 3.910105, 2.135], [1.3545, 2.346063, 0.0], [5.418, 1.564042, 2.135], [2.709, 0.0, 0.0], [4.0635, 3.910105, 2.135], [4.0635, 2.346063, 0.0], [2.709, 1.564042, 2.135], [0.0, 0.0, 4.27], [6.7725, 3.910105, 6.405], [1.3545, 2.346063, 4.27], [5.418, 1.564042, 6.405], [2.709, 0.0, 4.27], [4.0635, 3.910105, 6.405], [4.0635, 2.346063, 4.27], [2.709, 1.564042, 6.405], [0.0, 0.0, 8.54], [6.7725, 3.910105, 10.675], [1.3545, 2.346063, 8.54], [5.418, 1.564042, 10.675], [2.709, 0.0, 8.54], [4.0635, 3.910105, 10.675], [4.0635, 2.346063, 8.54], [2.709, 1.564042, 10.675]]}, "relaxed_by_dft_angstrom": {"symbols": ["Mo", "Ru", "Ru", "Ru", "Ru", "Ru", "Ru", "Ru", "Ru", "Ru", "Ru", "Ru", "Ru", "Ru", "Ru", "Ru", "Ru", "Ru", "Ru", "Ru", "Ru", "Ru", "Ru", "Ru"], "cell": [[5.418, 0.0, 0.0], [2.709, 4.692126, 0.0], [0.0, 0.0, 12.81]], "positions": [[0.0, -0.0, 0.0], [6.764515, 3.905495, 2.149046], [1.365847, 2.339512, -0.0], [5.418, 1.573262, 2.149046], [2.709, 0.013102, -0.0], [4.071485, 3.905495, 2.149046], [4.052153, 2.339512, -0.0], [2.709, 1.564042, 2.132698], [0.0, -0.0, 4.269206], [6.774729, 3.911392, 6.405], [1.364806, 2.340113, 4.283547], [5.418, 1.561468, 6.405], [2.709, 0.0119, 4.283547], [4.061271, 3.911392, 6.405], [4.053194, 2.340113, 4.283547], [2.709, 1.564042, 6.405], [0.0, -0.0, 8.540794], [6.764515, 3.905495, 10.660954], [1.364806, 2.340113, 8.526453], [5.418, 1.573262, 10.660954], [2.709, 0.0119, 8.526453], [4.071485, 3.905495, 10.660954], [4.053194, 2.340113, 8.526453], [2.709, 1.564042, 10.677302]]}}, {"cell": "close-packed stack, one Mo in layer 1 from a fault", "k_mesh": [17, 17, 6], "energy_eV": -140453.02324604167, "stress_GPa": [[0.6609, -0.0108, -0.0214], [-0.0108, 0.6483, 0.0124], [-0.0214, 0.0124, -4.4673]], "total_site_moment_bohr_magnetons": 0.0, "start_made_by": "the ideal lattice", "start_angstrom": {"symbols": ["Mo", "Ru", "Ru", "Ru", "Ru", "Ru", "Ru", "Ru", "Ru", "Ru", "Ru", "Ru", "Ru", "Ru", "Ru", "Ru", "Ru", "Ru", "Ru", "Ru", "Ru", "Ru", "Ru", "Ru"], "cell": [[5.418, 0.0, 0.0], [2.709, 4.692126, 0.0], [-1.3545, 0.782021, 12.81]], "positions": [[0.0, 0.0, 0.0], [6.7725, 3.910105, 2.135], [1.3545, 2.346063, 0.0], [5.418, 1.564042, 2.135], [2.709, 0.0, 0.0], [4.0635, 3.910105, 2.135], [4.0635, 2.346063, 0.0], [2.709, 1.564042, 2.135], [2.709, 4.692126, 4.27], [1.3545, 3.910105, 6.405], [1.3545, 2.346063, 4.27], [-0.0, 1.564042, 6.405], [5.418, 4.692126, 4.27], [4.0635, 3.910105, 6.405], [4.0635, 2.346063, 4.27], [2.709, 1.564042, 6.405], [2.709, 4.692126, 8.54], [1.3545, 3.910105, 10.675], [1.3545, 2.346063, 8.54], [-0.0, 1.564042, 10.675], [5.418, 4.692126, 8.54], [4.0635, 3.910105, 10.675], [4.0635, 2.346063, 8.54], [2.709, 1.564042, 10.675]]}, "relaxed_by_dft_angstrom": {"symbols": ["Mo", "Ru", "Ru", "Ru", "Ru", "Ru", "Ru", "Ru", "Ru", "Ru", "Ru", "Ru", "Ru", "Ru", "Ru", "Ru", "Ru", "Ru", "Ru", "Ru", "Ru", "Ru", "Ru", "Ru"], "cell": [[5.418, 0.0, 0.0], [2.709, 4.692126, 0.0], [-1.3545, 0.782021, 12.81]], "positions": [[0.000807, -0.000466, 0.043212], [6.770855, 3.908559, 2.17598], [1.352663, 2.347124, 0.041269], [5.418516, 1.56624, 2.17598], [2.709045, -0.002504, 0.040127], [4.065909, 3.908714, 2.174726], [4.065691, 2.347276, 0.040127], [2.708965, 1.564062, 2.151469], [2.710148, 4.691463, 4.266658], [1.356771, 3.914769, 6.409727], [1.364255, 2.340431, 4.283149], [-0.002903, 1.559744, 6.409727], [5.417037, 4.702384, 4.280833], [4.061195, 3.911436, 6.414618], [4.054135, 2.341768, 4.280833], [2.71188, 1.562379, 6.40631], [2.709629, 4.691763, 8.503689], [1.354591, 3.883049, 10.618891], [1.355561, 2.345451, 8.493339], [0.023476, 1.577491, 10.618891], [5.416959, 4.693243, 8.508924], [4.062749, 3.910538, 10.635978], [4.062012, 2.346407, 8.508924], [2.684056, 1.578444, 10.616622]]}}, {"cell": "close-packed stack, one Mo in layer 2 from a fault", "k_mesh": [17, 17, 6], "energy_eV": -140452.9478599205, "stress_GPa": [[0.5359, -0.0119, -0.0007], [-0.0119, 0.5222, 0.0004], [-0.0007, 0.0004, -4.4873]], "total_site_moment_bohr_magnetons": 0.0, "start_made_by": "the ideal lattice", "start_angstrom": {"symbols": ["Ru", "Mo", "Ru", "Ru", "Ru", "Ru", "Ru", "Ru", "Ru", "Ru", "Ru", "Ru", "Ru", "Ru", "Ru", "Ru", "Ru", "Ru", "Ru", "Ru", "Ru", "Ru", "Ru", "Ru"], "cell": [[5.418, 0.0, 0.0], [2.709, 4.692126, 0.0], [-1.3545, 0.782021, 12.81]], "positions": [[0.0, 0.0, 0.0], [6.7725, 3.910105, 2.135], [1.3545, 2.346063, 0.0], [5.418, 1.564042, 2.135], [2.709, 0.0, 0.0], [4.0635, 3.910105, 2.135], [4.0635, 2.346063, 0.0], [2.709, 1.564042, 2.135], [2.709, 4.692126, 4.27], [1.3545, 3.910105, 6.405], [1.3545, 2.346063, 4.27], [-0.0, 1.564042, 6.405], [5.418, 4.692126, 4.27], [4.0635, 3.910105, 6.405], [4.0635, 2.346063, 4.27], [2.709, 1.564042, 6.405], [2.709, 4.692126, 8.54], [1.3545, 3.910105, 10.675], [1.3545, 2.346063, 8.54], [-0.0, 1.564042, 10.675], [5.418, 4.692126, 8.54], [4.0635, 3.910105, 10.675], [4.0635, 2.346063, 8.54], [2.709, 1.564042, 10.675]]}, "relaxed_by_dft_angstrom": {"symbols": ["Ru", "Mo", "Ru", "Ru", "Ru", "Ru", "Ru", "Ru", "Ru", "Ru", "Ru", "Ru", "Ru", "Ru", "Ru", "Ru", "Ru", "Ru", "Ru", "Ru", "Ru", "Ru", "Ru", "Ru"], "cell": [[5.418, 0.0, 0.0], [2.709, 4.692126, 0.0], [-1.3545, 0.782021, 12.81]], "positions": [[0.014016, 0.013577, 0.033596], [6.772489, 3.910111, 2.150041], [1.34975, 2.327136, 0.033596], [5.406719, 1.570555, 2.161509], [2.69426, 0.00851, 0.032034], [4.063578, 3.896359, 2.162647], [4.068224, 2.343336, 0.043706], [2.720944, 1.570848, 2.162647], [2.715053, 4.695504, 4.277704], [1.354753, 3.909959, 6.401304], [1.354601, 2.339132, 4.277704], [-0.009574, 1.56957, 6.42482], [5.411209, 4.696047, 4.277844], [4.06338, 3.898784, 6.423461], [4.063837, 2.345868, 4.268313], [2.718745, 1.569807, 6.423461], [2.707432, 4.690981, 8.513661], [1.348135, 3.91378, 10.614633], [1.354708, 2.347993, 8.513661], [0.000125, 1.56397, 10.619853], [5.419261, 4.691398, 8.513786], [4.070379, 3.914138, 10.628103], [4.06303, 2.346334, 8.513812], [2.708947, 1.556068, 10.628103]]}}, {"cell": "close-packed stack, one Mo in layer 3 from a fault", "k_mesh": [17, 17, 6], "energy_eV": -140452.9343238688, "stress_GPa": [[0.8474, 0.0022, -0.0015], [0.0022, 0.85, 0.0009], [-0.0015, 0.0009, -4.8965]], "total_site_moment_bohr_magnetons": 0.0, "start_made_by": "the ideal lattice", "start_angstrom": {"symbols": ["Ru", "Ru", "Ru", "Ru", "Ru", "Ru", "Ru", "Ru", "Mo", "Ru", "Ru", "Ru", "Ru", "Ru", "Ru", "Ru", "Ru", "Ru", "Ru", "Ru", "Ru", "Ru", "Ru", "Ru"], "cell": [[5.418, 0.0, 0.0], [2.709, 4.692126, 0.0], [-1.3545, 0.782021, 12.81]], "positions": [[0.0, 0.0, 0.0], [6.7725, 3.910105, 2.135], [1.3545, 2.346063, 0.0], [5.418, 1.564042, 2.135], [2.709, 0.0, 0.0], [4.0635, 3.910105, 2.135], [4.0635, 2.346063, 0.0], [2.709, 1.564042, 2.135], [2.709, 4.692126, 4.27], [1.3545, 3.910105, 6.405], [1.3545, 2.346063, 4.27], [-0.0, 1.564042, 6.405], [5.418, 4.692126, 4.27], [4.0635, 3.910105, 6.405], [4.0635, 2.346063, 4.27], [2.709, 1.564042, 6.405], [2.709, 4.692126, 8.54], [1.3545, 3.910105, 10.675], [1.3545, 2.346063, 8.54], [-0.0, 1.564042, 10.675], [5.418, 4.692126, 8.54], [4.0635, 3.910105, 10.675], [4.0635, 2.346063, 8.54], [2.709, 1.564042, 10.675]]}, "relaxed_by_dft_angstrom": {"symbols": ["Ru", "Ru", "Ru", "Ru", "Ru", "Ru", "Ru", "Ru", "Mo", "Ru", "Ru", "Ru", "Ru", "Ru", "Ru", "Ru", "Ru", "Ru", "Ru", "Ru", "Ru", "Ru", "Ru", "Ru"], "cell": [[5.418, 0.0, 0.0], [2.709, 4.692126, 0.0], [-1.3545, 0.782021, 12.81]], "positions": [[0.002313, -0.001336, 0.059686], [6.762275, 3.904399, 2.150927], [1.363407, 2.34092, 0.02465], [5.417829, 1.57575, 2.150927], [2.706096, 0.007634, 0.026981], [4.074413, 3.903804, 2.149542], [4.055437, 2.344761, 0.026981], [2.7094, 1.563811, 2.160946], [2.709257, 4.691977, 4.248701], [1.347908, 3.906879, 6.422423], [1.366827, 2.338946, 4.270828], [-0.000502, 1.571364, 6.422423], [5.417885, 4.706255, 4.271166], [4.06973, 3.906508, 6.419194], [4.051207, 2.339098, 4.271166], [2.709287, 1.563876, 6.411033], [2.709135, 4.692048, 8.510213], [1.351036, 3.91018, 10.633037], [1.361058, 2.342277, 8.525944], [-0.001797, 1.567005, 10.633037], [5.417786, 4.700271, 8.523433], [4.067001, 3.908084, 10.632553], [4.056339, 2.342176, 8.523433], [2.710671, 1.563077, 10.630774]]}}], "run_times": ["r²SCAN lattice constants in the DFT code (2 atoms): 54 s on 16 vCPUs (Intel Xeon).", "r²SCAN equation of state in the DFT code (2 atoms): 19 s on 16 vCPUs (AMD EPYC).", "vibrations with the learned potential PET-OMat (96 atoms): 56 s on 16 vCPUs (AMD EPYC).", "search for sites, and vibrations, with the learned potential PET-OMat (96 atoms): 82 s on 16 vCPUs (AMD EPYC).", "r²SCAN relaxation, 4 runs (24 to 96 atoms): 39 to 329 s each on 16 vCPUs (Intel Xeon).", "r²SCAN relaxation, 4 runs (24 atoms): 171 to 494 s each on 60 vCPUs (AMD EPYC).", "search for states of lower symmetry with the learned potential PET-OMat (24 atoms): 17 s on 16 vCPUs (Intel Xeon)."]}